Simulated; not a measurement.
{"formula": "LiAlGe", "space_group": "F-43m", "property": "point defect", "of": {"defect": "interstitial H"}, "method": {"name": "DD-RSH-CAM supercell at one k-point, with the atoms held where r²SCAN left them after a search in PBEsol, and corrected for its size", "program": "VASP 6.6.1, with our DFT code for the band gap and the permittivities, our DFT code for the step to the valence-band top, and pydefect 0.10.1 for the correction", "known_error": "Hydrogen's levels were 0.13 eV from measured ones on average in eight semiconductors. Any check of this hybrid's levels against measurement, here or in the notes, used r²SCAN's step from the supercell's highest filled level to the valence-band top. None was repeated with the hybrid's own step, which is used here. That step is calculated in our DFT code, and is taken to be the same in VASP."}, "notes": ["Charges from +1 to −1 were calculated, in a supercell of 48 atoms whose images lie 10.3 Å apart. There, at one mean-value k-point, away from Γ, VASP relaxed nine defect structures with PBEsol, and then, with r²SCAN, the best at each charge that the defect held. A relaxation stops, often at its first step in the second functional, once it is predicted to gain under 4 meV more in the first or 8 meV in the second, and that gain is counted. One that runs out of steps may have up to 50 meV left. The size correction (after Kumagai and Oba) uses a static permittivity of 16.9.", "Only its likeliest places were calculated, so a lower one may have been missed. Only the nearest neighbours are listed, so longer bonds may be left out."], "caution": "The crystal's structure or ground state is in some doubt; see the notes after the results.", "values": {"host_band_gap_eV": 0.36, "stable_charges": [1, -1], "transition_levels": [{"charges": "+1/-1", "above_valence_band_eV": 0.13, "below_conduction_band_eV": 0.23}]}, "structure": {"cell": {"a": 5.968}, "sites": [["Li", "4a", 0, 0, 0], ["Al", "4b", 0.5, 0.5, 0.5], ["Ge", "4c", 0.25, 0.25, 0.25]], "relaxed_in": "r²SCAN", "starting_structure": "a measured one from the Crystallography Open Database"}, "ground_state": {"method": "r²SCAN", "program": "our DFT code", "energy_above_hull_meV_per_atom": 0, "magnetic_order": "none"}, "notes_on_the_results": {"notes": ["VASP then ran DD-RSH-CAM on three of the defect's structures and on the perfect cell, with the atoms held. Those are the states that were stable in r²SCAN or might become so, and the hybrid hasn't tested any other charge. The valence-band top is the perfect cell's highest level, moved by DD-RSH-CAM's own step from its k-point to the true top, and the gap of 0.4 eV is DD-RSH-CAM's by our DFT code. The step from the perfect cell's highest filled level to the valence-band top is 0.89 eV, by two DD-RSH-CAM runs in our DFT code on r²SCAN's structures: the perfect supercell at its one k-point, and the crystal's own cell on a k-mesh. Having only one k-point shifts that level, usually downwards through the exact exchange, and counting the step from it cancels that error. DD-RSH-CAM's share of exact exchange falls from 100% at short range to 7% at long range, which is the inverse of the crystal's electronic permittivity, and is half way between at 0.4 Å.", "As the Fermi level rises through the gap, the defect's charge goes from +1 to −1. (+1/−1) lies 0.13 eV above the valence-band top and 0.23 eV below the conduction-band bottom. It takes more than one electron at once (negative U), and there the charge 0 lies 0.11 eV higher by a hydrogen-like estimate.", "Counting from the valence-band top, the study from r²SCAN's energies, in HSE06's gap of 0.4 eV, has (+1/−1) at 0.18 eV. That puts (+1/−1) 0.24 eV below HSE06's conduction-band bottom.", "At a charge of +1, it has 1 Ge at 1.68 Å and 1 Al at 1.77 Å. At a charge of −1, it has 1 Al at 1.80 Å and 1 Li at 2.25 Å.", "The remaining notes are on the crystal's structure and ground state.", "Learned potentials relaxed some other structures of this formula and put them higher, and DFT didn't calculate them, so one may still be lower.", "In r²SCAN, a gap as narrow as this crystal's is often half the real one, or less."]}, "run_times": {"this_property": ["Our DFT code, r²SCAN DFPT permittivity and Born charges with their ground state (3 atoms, 7×7×7 k-mesh, 10×10×10 k-mesh for the density and further k-points of its own for the field's response): 22 s on 4 vCPUs (AMD EPYC).", "Our DFT code, RPA@r²SCAN dielectric matrix at one q-point with its ground state (3 atoms, 2×2×2 k-mesh, 477 empty bands, 150 eV screening cutoff): 3 s on 4 vCPUs (Intel Xeon).", "Our DFT code, DD-RSH-CAM single point (3 atoms, 7×7×7 k-mesh): 10 s on 16 vCPUs (AMD EPYC).", "Our DFT code, DD-RSH-CAM's screened stand-in single point with band energies (3 atoms, 7×7×7 k-mesh, bands at 2 k-points): 17 s on 16 vCPUs (AMD EPYC).", "Our DFT code, r²SCAN single point (3 atoms, 6×6×6 k-mesh): 4 s on 4 vCPUs (AMD EPYC).", "Our DFT code, HSE06 single point with band energies (3 atoms, 7×7×7 k-mesh, bands at 2 k-points): 19 s on 16 vCPUs (AMD EPYC).", "Our DFT code, r²SCAN single point with band energies (3 atoms, 7×7×7 k-mesh, bands at 4 k-points): 5 s on 4 vCPUs (AMD EPYC).", "Our DFT code, r²SCAN DFPT Γ-point phonons, permittivity and Born charges with their ground state (3 atoms, 7×7×7 k-mesh, 10×10×10 k-mesh for the density and further k-points of its own for the field's response): 20 s on 4 vCPUs (AMD EPYC).", "pydefect, finite-size charge corrections, 11 runs: 2 s each on 4 vCPUs, summing to 22 s.", "Our DFT code, DD-RSH-CAM single point of the perfect supercell for the step to the valence-band top (48 atoms, 1 k-point): 9 s on 16 vCPUs (Intel Xeon).", "Our DFT code, DD-RSH-CAM single point with band edges for the step to the valence-band top (3 atoms, 441 k-points): 10 s on 16 vCPUs (Intel Xeon).", "Its runs, timed or not, include those on the perfect crystal, and the semilocal search for the defect's structures."]}}